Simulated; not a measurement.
{"formula": "SrRhIrP2", "space_group": "I-4m2", "property": "electric field gradients and quadrupole couplings", "method": {"name": "r²SCAN", "program": "dft", "known_error": "These runs use's own PAW data, which differ from the ground state's."}, "notes": ["The gradients are for atoms at rest. Vzz is the tensor's principal value of largest size. A coupling is the size of eQVzz/h, for the isotope's tabulated quadrupole moment Q (Stone, IAEA, INDC(NDS)-0833, 2021).", "Spin–orbit coupling is left out, which can move the gradients at and beside Ir. In our tests it moved some heavy elements' by next to nothing, and Bi's in Bi₂Se₃ by over half."], "caution": "Some of these results are doubtful; see the notes after them.", "structure": {"cell": {"a": 3.928, "c": 12.031}, "sites": [["Sr", "2a", 0, 0, 0], ["Rh", "2c", 0, 0.5, 0.25], ["Ir", "2d", 0, 0.5, 0.75], ["P", "4e", 0, 0, 0.3576]], "relaxed_in": "r²SCAN", "starting_structure": "a calculated one from the Alexandria database"}, "values": {"sites": {"Sr": {"Vzz_1e21_V_per_m2": -1.97, "asymmetry": 0.0, "isotope": "87Sr", "quadrupole_coupling_size_MHz": 14.5, "highest_NQR_line_MHz": 2.42}, "Rh": {"Vzz_1e21_V_per_m2": -0.21, "asymmetry": 0.0}, "Ir": {"Vzz_1e21_V_per_m2": 1.68, "asymmetry": 0.0, "Vzz_axis": "along c", "isotope": "191Ir", "quadrupole_coupling_size_MHz": 33.1, "highest_NQR_line_MHz": 16.6}, "P": {"Vzz_1e21_V_per_m2": -2.93, "asymmetry": 0.11}}}, "ground_state": {"method": "r²SCAN", "program": "dft", "energy_above_hull_meV_per_atom": 71, "magnetic_order": "none"}, "notes_on_the_results": {"notes": ["By Löwdin's projections in the DFT code, Ir's d orbitals hold 8.03 electrons, and dxy + dx²−y² − (dxz + dyz)/2 − dz² is −0.16, with z along the axis of Vzz. These counts move charge from anions to cations, so they compare only between sites with like neighbours, and to about 0.03 electron. A positive imbalance makes Vzz more positive, but uneven p orbitals, which aren't counted, often outweigh it.", "The gradient at Ir is less sure than the known error says.", "At Sr, Rh and P, a coarser mesh of k-points may change the gradient by up to a quarter, or by 0.04 × 10²¹ V/m² where it is small."]}, "run_times": {"this_property": ["r²SCAN single point with electric field gradients (5 atoms, 4,608 k-points): 92 s on 4 vCPUs (Intel Xeon).", "r²SCAN single point with electric field gradients on a coarser k-mesh as a check (5 atoms, 2,048 k-points): 19 s on 4 vCPUs (Intel Xeon).", "r²SCAN single point (5 atoms, 972 k-points): 16 s on 4 vCPUs (Intel Xeon).", "Together these used 8.5 vCPU-minutes."]}}